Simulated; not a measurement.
{"formula": "HfVB4", "space_group": "P6/mmm", "property": "plasma frequency and Fermi velocity", "method": {"name": "r²SCAN", "program": "The DFT code and BoltzTraP2 26.3.1", "known_error": "In our tests on 28 metals, its plasma frequencies missed the measured ones by 13% in the median and were mostly too high, most of all in the magnets Fe and FeSn, at 1.7 and 2.6 times the measured."}, "notes": ["BoltzTraP2 interpolated the bands from 288 irreducible k-points. The sums over the Fermi surface are at 300 K, without spin–orbit coupling. The plasma frequency is Drude's, unscreened. All electrons are taken to have one mean free path λ, which isn't calculated. Correlations that make electrons heavier are left out."], "caution": "The crystal's structure or ground state is in some doubt; see the notes after the results.", "values": {"plasma_frequency_eV": 5.82, "rms_fermi_velocity_1e5_m_per_s": 6.18, "resistivity_times_mean_free_path_1e-16_ohm_m2": 9.19, "lowest_plasma_frequency_eV": 5.01, "highest_plasma_frequency_eV": 6.19, "resistivity_times_mean_free_path_along_best_axis_1e-16_ohm_m2": 8.25, "resistivity_times_mean_free_path_along_worst_axis_1e-16_ohm_m2": 11.9}, "structure": {"cell": {"a": 3.065, "c": 6.5}, "sites": [["Hf", "1a", 0, 0, 0], ["V", "1b", 0, 0, 0.5], ["B", "4h", "1/3", "2/3", 0.2692]], "relaxed_in": "r²SCAN", "starting_structure": "a calculated one, made by putting other elements into a structure from the Materials Project or the Crystallography Open Database and relaxing it with the learned potential PET-OMat"}, "ground_state": {"method": "r²SCAN", "program": "dft", "energy_above_hull_meV_per_atom": 41, "magnetic_order": "none"}, "notes_on_the_results": {"notes": ["The plasma frequency is 6.19 eV in the ab plane and 5.01 along c, with a root mean square of 5.82. On their own k-mesh, these sums have 0.30 states per eV and atom at the Fermi level.", "The resistivity times λ is 8.25 × 10⁻¹⁶ Ω m² in the ab plane and 11.9 along c, with a harmonic mean of 9.19.", "The remaining notes are on the crystal's structure and ground state.", "Learned potentials relaxed some other structures of this formula and put them higher, and DFT didn't calculate them, so one may still be lower."]}, "run_times": {"this_property": ["r²SCAN single point with band energies, 3 runs (6 atoms, 1,014 k-points): from 7 s (bands at 108 k-points) to 12 s (bands at 320 k-points) on 4 vCPUs (AMD EPYC), summing to 29 s.", "BoltzTraP2, band interpolation and Boltzmann transport, 2 runs (6 atoms, 3 bands): 7 s (108 irreducible k-points) and 7 s (288 irreducible k-points) on 4 vCPUs (AMD EPYC).", "Together these used 2.9 vCPU-minutes."]}}